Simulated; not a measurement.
{"formula": "Na2USn2S6", "space_group": "C2/m", "property": "relaxed structure and formation energy", "method": {"name": "r²SCAN+rVV10", "program": "dft", "known_error": "On compounds of Pa to Cm in our tests, with or without rVV10, it missed over 50 measured formation enthalpies by 0.07 to 0.08 eV per atom and 147 volumes by 2.2% on average. Its competing phases and elements may have used any of our builds. Put on one zero, their energies agreed within 0.13 meV per atom in nine of ten, but about one magnetic run in fifty ended in another state."}, "notes": ["A learned potential took the relaxation's first steps, and DFT finished it. No distortion of lower symmetry was looked for, except any that an order of spins or orbitals brings, so the crystal may be unstable against one.", "The values with spin–orbit coupling rest on a further run, with no atom moved. All the others leave it out. With Pa to Cm we haven't tested the coupling's effect on the formation energy against measurement, and it can differ much between functionals and between programs.", "The hull is built from a list of measured and predicted phases of these elements, in the same method. Most of those were relaxed by a learned potential and then loosely by DFT, which in a few left the potential's cell as it was.", "In our tests the cohesive energies of Th to Cm missed by up to 1 eV per atom.", "A label such as S1 counts that element's sites, in the structure's order.", "The formation energy is relative to bcc Na, α-U, grey Sn and orthorhombic S₈.", "Our list of phases has no other structure of this formula, so none was compared.", "Uranium has no stable isotope, so this crystal is radioactive.", "Its two gaps alone don't show whether spin–orbit coupling has inverted the bands.", "With spin–orbit coupling a gap in r²SCAN+rVV10 is usually too narrow, unless the bands are inverted, so it needn't be nearer the real one than the gap without."], "caution": "Some of these results are doubtful; see the notes after them.", "values": {"formation_energy_eV_per_atom": -1.072, "energy_above_hull_meV_per_atom": 90, "cohesive_energy_eV_per_atom": 4.13, "band_gap_eV": 0.56, "gap_is_direct": true, "least_direct_gap_eV": 0.56, "density_g_per_cm3": 4.37, "volume_Å3_per_atom": 24.68, "magnetic_order": "none", "formation_energy_with_spin_orbit_eV_per_atom": -1.083, "band_gap_with_spin_orbit_eV": 0.36, "least_direct_gap_with_spin_orbit_eV": 0.4, "dimensions_of_bonding": 3, "is_polar": false, "nearest_neighbours_Å": {"U–S": 2.53, "Sn–S": 2.75, "Na–S": 2.89}, "neighbours": {"Na": "6 S (2 at 2.89, 2 at 2.90 and 2 at 2.94 Å) [NaS₆ octahedron, angles 80 to 95°]", "U": "6 S (2 at 2.53 and 4 at 2.60 Å) [US₆ octahedron]", "Sn": "6 S (2 at 2.75, 2 at 2.87 and 2 at 2.88 Å) [SnS₆ octahedron, angles 77 to 99°]", "S1": "1 U at 2.53 Å, 2 Sn at 2.88 Å and 2 Na at 2.89 Å", "S2": "1 U at 2.60 Å, 2 Sn at 2.75 and 2.87 Å and 2 Na at 2.90 and 2.94 Å"}, "shortest_distances_of_other_pairs_Å": {"Na–Sn": 3.87, "U–Sn": 3.96, "Na–Na": 3.98}, "lowest_mixture_of_other_formulas": [{"formula": "Na2US3", "space_group": "C2/m", "share_of_atoms": 0.545, "formation_energy_eV_per_atom": -1.694, "structure_is_from": "the Materials Project"}, {"formula": "Sn2S3", "space_group": "Pnma", "share_of_atoms": 0.455, "formation_energy_eV_per_atom": -0.523, "structure_is_from": "the Materials Project"}], "energy_above_that_mixture_meV_per_atom": 90}, "structure": {"cell": {"a": 7.143, "b": 11.965, "c": 6.797, "beta": 110.82}, "sites": [["Na", "4g", 0, 0.1764, 0], ["U", "2c", 0, 0, 0.5], ["Sn", "4h", 0, 0.3309, 0.5], ["S", "4i", 0.2176, 0, 0.2766], ["S", "8j", 0.2289, 0.1574, 0.7249]], "relaxed_in": "r²SCAN+rVV10", "before_relaxation": {"source": "a calculated one from the Alexandria database", "space_group": "C2/m", "cell": {"a": 7.238, "b": 12.053, "c": 6.979, "beta": 110.27}, "sites": [["Na", "4g", 0, 0.1746, 0], ["U", "2c", 0, 0, 0.5], ["Sn", "4h", 0, 0.3304, 0.5], ["S", "4i", 0.2157, 0, 0.2813], ["S", "8j", 0.2245, 0.1567, 0.7191]]}}, "notes_on_the_results": {"notes": ["With a gap as narrow as this crystal's, r²SCAN+rVV10 can put the wrong valley lowest, as it does in Ge.", "Through its 6 S, Na shares edges with 3 Na, 2 U and 4 Sn, and corners with 2 U and 4 Sn. Through its 6 S, U shares edges with 4 Na and 6 Sn, and corners with 4 Na. Through its 6 S, Sn shares edges with 4 Na, 3 U and 3 Sn, and corners with 4 Na.", "No moments survive from a start with parallel spins.", "The band gap is direct, at the zone-boundary point k = (0.5, 0.5, 0). Here k is in the reciprocal axes of the conventional cell.", "At its size, the gap in r²SCAN+rVV10 is typically 20 to 40% too narrow, by our tests, and can be under half the real one."]}, "run_times": {"relaxation_and_ground_state": ["The learned potential PET-OMat, first guess at the structure, which DFT may not use (11 atoms): 10 s on 4 vCPUs (Intel Xeon).", "r²SCAN+rVV10 single point, 2 runs (11 atoms): 6 s (60 k-points) and 9 s (36 k-points, spin-polarised) on 4 vCPUs (AMD EPYC).", "r²SCAN+rVV10 single point, 2 runs (11 atoms): 10 s (192 k-points) and 10 s (160 k-points) on 16 vCPUs (Intel Xeon).", "r²SCAN+rVV10 relaxation (11 atoms, 80 k-points, 7 steps): 44 s on 16 vCPUs (AMD EPYC).", "r²SCAN+rVV10 single point with band energies, 2 runs (11 atoms, 100 k-points): 7 s (bands at 19 k-points) and 9 s (bands at 151 k-points) on 16 vCPUs (AMD EPYC).", "r²SCAN+rVV10+SOC single point with band energies, 2 runs (11 atoms, 60 k-points): 9 s (bands at 8 k-points) and 19 s (with a search for the band edges over many further k-points) on 16 vCPUs.", "Together these used 30 vCPU-minutes."]}}